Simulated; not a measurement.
{"formula": "GaAl2As3", "space_group": "Cc", "property": "vacancy", "of": {"defect": "As vacancy", "site": ["As", "4a", 0.3745, 0.4166, 0.1248], "charge": 0}, "method": {"name": "r²SCAN supercell, relaxed in a fixed cell", "program": "dft", "known_error": "In 25 pure metals the vacancy's energy was 0.3 eV from the measured one on average and up to 1.1 eV off, and five vacancies other than O's in compounds with a gap were 0.2 to 1.1 eV too low; no alloy or metallic compound was checked, and of magnetic compounds only two oxides, whose O vacancies were 0.3 and 0.9 eV too high."}, "notes": ["It is in a supercell of 60 atoms that repeats every 11.3 Å.", "In the compound the chemical potential of As is at most its element's, and wherever it is lower, the vacancy costs less by as much.", "Only the neutral defect was calculated, though in a crystal with a gap a charged one may cost less.", "An element's sites are numbered in the order in which the structure lists them.", "The remaining notes are on the crystal's structure and ground state.", "The gap in r²SCAN is typically 20 to 30% too narrow, by our tests."], "structure": {"cell": {"a": 6.948, "b": 12.043, "c": 6.948, "beta": 109.41}, "sites": [["Ga", "4a", 0, 0.0831, 0], ["Al", "4a", 0.0001, 0.2499, 0.4999], ["Al", "4a", 0.4993, 0.0834, 0.4999], ["As", "4a", 0.3745, 0.4166, 0.1248], ["As", "4a", 0.3749, 0.2501, 0.6251], ["As", "4a", 0.3752, 0.0834, 0.125]], "relaxed_in": "r²SCAN", "starting_structure": "a calculated one from the Alexandria database"}, "values": {"formation_energy_with_its_atom_put_in_its_element_eV": 4.2, "the_same_with_no_atom_moved_eV": 4.52, "element_as": "black As (space group Cmce, not its usual form)", "change_of_net_moment_muB": 1.0}, "ground_state": {"method": "r²SCAN", "program": "dft", "energy_above_hull_meV_per_atom": 3, "magnetic_order": "none"}, "notes_on_the_results": {"notes": ["Of the sites that DFT relaxed, the cheapest is As1.", "Relaxing moves the nearest atoms: 2 Ga by 0.15 to 0.39 Å inwards; 2 Al by between 0.37 Å inwards and 0.05 Å outwards. The only distance that shortens by 0.4 Å or more, to under 3.6 Å, is Al–Ga, from 4.01 to 3.13 Å.", "The crystal's gap in r²SCAN is 1.79 eV, and the vacancy leaves 1.0 electrons in it, about 0.7 eV above the valence band, and 2.0 empty states in it, about 1.4 eV above the valence band. Further empty levels lie down to about 0.2 eV under the conduction band.", "A learned potential (PET-OMat) gave DFT its first guesses, and found no other low minimum by pushing the atoms around this vacancy. From the undistorted crystal, DFT reached the same energy. Also relaxed: As2, 0.14 eV higher (its largest move is Al's 0.32 Å and its highest filled level lies about 0.8 eV above the valence band); As3, 0.14 eV higher (its largest move is Ga's 0.45 Å, its shortest new contact is Al–Ga at 3.18 Å and its highest filled level lies about 0.6 eV above the valence band)."]}, "run_times": {"this_property": ["The learned potential PET-OMat, relaxations of a supercell with a vacancy (59 atoms, 3 defect positions): 38 s on 16 vCPUs (Intel Xeon).", "r²SCAN relaxation in a fixed cell, 13 runs (6 k-points): from 21 s (60 atoms, 4 steps) to 3.1 min (59 atoms, spin-polarised, 11 steps) on 16 vCPUs, summing to 18 min.", "r²SCAN single point, 18 runs (59 atoms, spin-polarised): from 23 s (6 k-points) to 3.1 min (15 k-points) on 16 vCPUs, summing to 25 min.", "r²SCAN single point, 2 runs (12 atoms): 7 s (30 k-points) and 10 s (75 k-points) on 4 vCPUs (Intel Xeon 6975P-C).", "Together these used 12 vCPU-hours.", "Its runs, timed or not, include those on the perfect crystal, but not any shared ones behind its element's energy."]}}